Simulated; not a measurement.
{"formula": "Ti8Al", "space_group": "I4/mmm", "property": "surface energy and work function", "of": {"face": "(1 0 1)", "termination": "3 Ti, with Ti2Al at 1.21 Å beneath it as cut"}, "method": {"name": "r²SCAN on a slab", "program": "dft"}, "notes": ["The cut breaks 40.2 Ti–Ti (2.87 to 2.92 Å) and 9.4 Ti–Al (2.87 Å) bonds per nm², for the two new faces together.", "The slab is bare and stoichiometric. A learned potential (PET-OMat) chose its cut and starting positions, from which r²SCAN relaxed it."], "caution": "Some of these results are doubtful; see the notes after them.", "structure": {"cell": {"a": 8.779, "c": 3.995}, "sites": [["Ti", "8h", 0.3337, 0.3337, 0], ["Ti", "8i", 0.334, 0, 0], ["Al", "2a", 0, 0, 0]], "relaxed_in": "r²SCAN", "starting_structure": "a calculated one from the Alexandria database", "slab": {"atoms": 27, "thickness_A": 10.9, "surface_cell": {"a": 6.52, "b": 6.52, "gamma": 84.7}}}, "values": {"surface_energy_J_per_m2": null, "work_function_eV": null}, "ground_state": {"method": "r²SCAN", "program": "dft", "energy_above_hull_meV_per_atom": 54, "magnetic_order": "antiferromagnetic", "kind_of_order_is_decided_in_this_method": false}, "notes_on_the_results": {"notes": ["Those differ slightly, which adds to the error of any difference between the runs, and can by itself fail a check.", "The slab, or the cell that it's set against, may not have kept the crystal's state of spins and orbitals. So its figures are unreliable, and none is given as a value.", "The remaining notes are on the crystal's structure and ground state.", "The magnetic order is undecided, since the lowest states are too close to rank with confidence. DFT often gives a metal weak moments that the real one lacks, so this one's may not be real."], "on_the_method": {"known_error": "None applies, since it gives no value."}}, "run_times": {"this_property": ["The learned potential PET-OMat, first guess at the structure, which DFT may not use (9 atoms): 11 s on 4 vCPUs (AMD EPYC).", "The learned potential PET-OMat, screening and relaxations of candidate slabs, 4 runs (at most 96 atoms): from 46 s (1 face) to 3.6 min (13 faces) on 16 vCPUs (AMD EPYC), summing to 6.2 min.", "r²SCAN relaxation in a fixed cell, 3 runs (spin-polarised, cell with vacuum): from 74 s (18 atoms, 60 k-points, 5 steps) to 10 min (54 atoms, 20 k-points, 7 steps) on 16 vCPUs (AMD EPYC), summing to 13 min.", "r²SCAN single point, 8 runs (spin-polarised): from 79 s (18 atoms, 196 k-points, cell with vacuum) to 8.8 min (54 atoms, 42 k-points, cell with vacuum) on 16 vCPUs, summing to 25 min.", "r²SCAN relaxation in a fixed cell, with its SCF unconverged (27 atoms, 36 k-points, spin-polarised, cell with vacuum): 7.9 min on 16 vCPUs (AMD EPYC).", "r²SCAN relaxation in a fixed cell (27 atoms, 36 k-points, spin-polarised, cell with vacuum, 4 steps): 30 min on 32 vCPUs (Intel Xeon).", "Together these used 30 vCPU-hours.", "These runs were for 4 cuts of its faces together."]}}